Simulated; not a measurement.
{"formula": "CuPaSn2S5", "space_group": "Cmc2_1", "property": "orbital make-up of the electronic states", "method": {"name": "r²SCAN+rVV10, with Löwdin's projections of the states", "program": "our DFT code", "known_error": "In our tests on 61 crystals, our DFT code and VASP agreed within 0.05 eV on a centre and 1 point on a share nine times in ten, but another choice of orbitals often changes a share by 10 to 60% of itself, and typically moves a centre by 0.1 eV, or by 0.3 for an early metal's d and 0.7 for a metal's p."}, "notes": ["Our DFT code projects the states on free atoms' orbitals, made orthogonal by Löwdin's method, and our own script averages over energy, so counts and shares are approximate.", "A shell's centre is the mean energy of the middle 80% of its filled states, over all its element's atoms, and its marks are the means around their 10% and 90% points. Its count includes its share of the bonds, so a formally empty shell has one too.", "Energies are from the valence-band top, and states are counted down to −12 eV, or −17 for Pa 6d, Sn 5s, Sn 5p and S 3p. A shell may have gaps between its marks, so its centre is a mean and needn't be a level. Weight in a distant band can pull a mark far out, and the centre too.", "In reality the 5f states of Pa are much changed by spin–orbit coupling and by correlation, which are left out, so their figures are only a rough guide.", "The shares of the highest filled and the lowest empty state are means over any states that are degenerate with them. Those within 0.3 eV can differ, since a flatter band nearby can outweigh that state.", "The rest of the states lies in shells that aren't named, such as most elements' outer s, or in no orbital, as between the atoms. Most metals' empty p shells aren't projected on, so their neighbours' counts and shares take in part of that weight.", "The d shell of Pa is wide enough to take in part of the neighbours' states, so its weight in the filled states can be too high.", "These states are calculated without spin–orbit coupling, which would split Sn 5p.", "The remaining notes are on the crystal's structure and ground state.", "Few compounds of Pa have been made, so a missing competing phase is likelier than usual.", "r²SCAN+rVV10 puts Cu's and Ag's filled d levels too high, so such a compound's gap is typically 0.6 to 1.1 eV too narrow, and can close.", "With spin–orbit coupling a gap in r²SCAN+rVV10 is usually too narrow, so it needn't be nearer the real one than the gap without."], "values": {"filled_shells": {"Cu 3d": {"electrons_per_atom": 9.6, "centre_eV": -2.32, "lower_mark_eV": -4.0, "upper_mark_eV": -1.0}, "Pa 6d": {"electrons_per_atom": 2.8, "centre_eV": null, "lower_mark_eV": null, "upper_mark_eV": -2.0}, "Pa 5f": {"electrons_per_atom": 1.7, "centre_eV": -2.24, "lower_mark_eV": -4.1, "upper_mark_eV": -1.0}, "Sn 5s": {"electrons_per_atom": 1.8, "centre_eV": -5.74, "lower_mark_eV": -9.3, "upper_mark_eV": -1.1}, "Sn 5p": {"electrons_per_atom": 1.6, "centre_eV": null, "lower_mark_eV": null, "upper_mark_eV": -1.2}, "S 3p": {"electrons_per_atom": 4.5, "centre_eV": -3.39, "lower_mark_eV": -5.6, "upper_mark_eV": -1.4}}, "shares_within_0.3_eV_of_the_valence_band_top_percent": {"S 3p": 49, "Sn 5s": 19, "Cu 3d": 13, "Sn 5p": 8, "Pa 5f": 5, "Pa 6d": 2, "the rest": 3}, "shares_within_0.3_eV_of_the_conduction_band_bottom_percent": {"Pa 5f": 89, "S 3p": 3, "Sn 5p": 3, "Pa 6d": 2, "Cu 3d": 1, "the rest": 2}, "shares_of_the_highest_filled_state_percent": {"S 3p": 49, "Sn 5s": 23, "Cu 3d": 9, "Sn 5p": 7, "Pa 6d": 5, "Pa 5f": 5, "the rest": 2}, "shares_of_the_lowest_empty_state_percent": {"Pa 5f": 90, "S 3p": 2, "Pa 6d": 2, "Sn 5p": 2, "the rest": 3}}, "structure": {"cell": {"a": 3.973, "b": 17.651, "c": 12.042}, "sites": [["Cu", "4a", 0, 0.0703, 0], ["Pa", "4a", 0, 0.2961, 0.4274], ["Sn", "4a", 0, 0.3821, 0.8012], ["Sn", "4a", 0, 0.4131, 0.1702], ["S", "4a", 0, 0.0081, 0.1667], ["S", "4a", 0, 0.1446, 0.4452], ["S", "4a", 0, 0.1931, 0.0693], ["S", "4a", 0, 0.2254, 0.7826], ["S", "4a", 0, 0.4449, 0.401]], "relaxed_in": "r²SCAN+rVV10", "starting_structure": "a calculated one from the Alexandria database"}, "ground_state": {"method": "r²SCAN+rVV10", "program": "our DFT code", "energy_above_hull_meV_per_atom": 29, "magnetic_order": "none"}, "notes_on_the_results": {"notes": ["Part of Pa 6d lies far down, among the s bands, which pull its lower mark down to −13.4 eV, and can pull its centre too, which comes out at −5.60 eV, so neither is given as a value.", "Part of Sn 5p lies far down, among the s bands, which pull its lower mark down to −12.8 eV, and can pull its centre too, which comes out at −4.49 eV, so neither is given as a value."]}, "run_times": {"this_property": ["Our DFT code, r²SCAN+rVV10 single point with density of states (18 atoms, 192 k-points, 980-point k-mesh for the density of states): 1.9 min on 16 vCPUs (AMD EPYC)."]}}